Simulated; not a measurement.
{"formula": "MgSiO3", "space_group": "Pbcn", "property": "refractive index and optical absorption", "method": {"name": "r²SCAN by independent particles, moved to HSE06's gap, without excitons, local fields, phonons or spin–orbit coupling", "program": "dft", "known_error": "In our tests on 54 crystals with direct gaps over 1.2 eV, it missed the refractive index measured below the gap by 3% on average, while Abbe numbers were about a quarter too high, and absorption near the edge was often only half the measured."}, "notes": ["The onsets share the error of HSE06's gap. In our tests on 19 crystals other than halides to which it gave over 6 eV, HSE06 missed the measured gap, mostly an edge of absorption, by 0.65 eV on average, and was usually too narrow.", "The remaining notes are on the crystal's structure and ground state.", "A real form can lie above another if it is made at high pressure or temperature. DFT can also misrank two forms, as r²SCAN puts rutile above anatase, and hcp Co above bcc.", "The gap in r²SCAN is typically 20 to 30% too narrow, by our tests."], "structure": {"cell": {"a": 9.263, "b": 8.725, "c": 5.318}, "sites": [["Mg", "4c", 0, 0.0962, 0.25], ["Mg", "4c", 0, 0.7371, 0.25], ["Si", "8d", 0.2078, 0.4088, 0.0663], ["O", "8d", 0.1181, 0.0939, 0.5783], ["O", "8d", 0.123, 0.2502, 0.0696], ["O", "8d", 0.1505, 0.4753, 0.79]], "relaxed_in": "r²SCAN", "starting_structure": "a calculated one from the Materials Project"}, "values": {"refractive_index_at_long_wavelengths": 1.61, "electronic_permittivity": 2.59, "refractive_index_at_589_nm": 1.62, "refractive_index_at_589_nm_by_polarisation": {"along a": 1.63, "along b": 1.62, "along c": 1.61}, "birefringence_at_long_wavelengths": 0.011, "birefringence_at_589_nm": 0.011, "abbe_number": 80, "onset_of_direct_absorption_at_1_per_μm_eV": 7.16, "onset_above_band_gap_eV": 0.53, "onset_of_direct_absorption_at_10_per_μm_eV": 8.2, "direct_absorption_at_589_nm_per_μm": 0, "efficiency_of_an_ideal_solar_cell_0.5_μm_thick_by_direct_absorption_percent": 0.0}, "measured": ["Measured on MgSiO3 (Pbca): electronic permittivity 2.76 (along a, 60 K, polarised infrared reflectance).", "Measured on MgSiO3 (Pbca): electronic permittivity 2.66 (along c, 60 K, polarised infrared reflectance).", "Measured on MgSiO3 (clinoenstatite, P21/c): refractive index 1.66 (at 589 nm).", "Measured on MgSiO3 (clinoenstatite, P21/c): refractive index 1.654 (at 589 nm).", "Measured on MgSiO3 (clinoenstatite): refractive index 1.654 (at 589 nm, single listed index).", "Measured on MgSiO3 (clinoenstatite): refractive index 1.66 (at 589 nm, single listed index).", "Measured on MgSiO3 (clinoenstatite): refractive index 1.654 (at 589 nm, single value for biaxial crystal).", "Measured: size of the birefringence 0.01 (protoenstatite, at 589 nm)."], "ground_state": {"method": "r²SCAN", "program": "dft", "energy_above_hull_meV_per_atom": 6, "magnetic_order": "none"}, "notes_on_the_results": {"notes": ["Every transition is moved up by 1.09 eV, which makes the least direct gap 6.63 eV, as in HSE06. That is also its band gap.", "The transition across r²SCAN's least direct gap, at Γ, is weak: its Kane energy 2|p|²/m is 0.68 eV, as a mean over polarisations (0.00 along a, 0.00 along b and 2.0 along c). The first transition at that point whose mean Kane energy is 1 eV or more lies 0.75 eV higher.", "Direct absorption that is under 1 per μm, but can still matter in a thick piece, begins at the least direct gap of 6.63 eV.", "Some polarisation reaches 1 per μm at 6.69 eV, and at 7.39 eV all of them do, a spread of 0.70 eV. By axis, it is first reached at 7.39 eV along a, 7.39 eV along b and 6.69 eV along c.", "Up to 14 eV, the mean ε₂, smoothed by 0.1 eV, has a peak of 3.1 at 12.0 eV.", "The remaining notes are on the crystal's structure and ground state.", "The crystal's relaxation began in space group Pna2_1 with 40 atoms in the primitive cell, and ended within 0.03 Å of the higher symmetry of space group Pbcn.", "The crystal lies 6 meV per atom above another structure of this formula, a measured one (COD 1548551) in space group P2_1/c."]}, "run_times": {"this_property": ["HSE06 single point with band energies (40 atoms, 18 k-points, bands at 6 k-points): 21 s on 16 vCPUs (AMD EPYC).", "r²SCAN single point with independent-particle optics (40 atoms, 54 k-points, 236 bands, k·p interpolation between the k-points): 47 s on 16 vCPUs (AMD EPYC).", "r²SCAN single point with independent-particle optics (40 atoms, 54 k-points, 1 k-point for the optics, 73 empty bands): 23 s on 16 vCPUs (AMD EPYC).", "Together these used 24 vCPU-minutes."]}}